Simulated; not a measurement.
{"property": "capture of carriers at a defect's level", "host": "monoclinic HfO₂", "formula": "HfO2", "space_group": "P2_1/c", "defect": "Si on a site of Hf next to Zr on a site of Hf", "symbol": "Si_Hf–Zr_Hf", "level": "(-1/-2)", "series": ["Capture at the levels of Si_Hf–Zr_Hf in monoclinic HfO₂", "Capture at the (-1/-2) level of Si_Hf in monoclinic HfO₂, alone and with a neighbouring defect", "Capture at the (-1/-2) level of Zr_Hf in monoclinic HfO₂, alone and with a neighbouring defect"], "method": "Every value is calculated by DFT, and not measured, in our plane-wave PAW DFT code. Each is under its method's name: the screened hybrid HSE06; DD-r²SCAN, which is r²SCAN with a share of 1/ε∞ = 0.22 of unscreened exact exchange; the middle-range hybrid HISS; or plain r²SCAN, whose gap is too narrow. The cell has 144 sites, on r²SCAN's lattice, with one mean-value k-point and smooth cutoffs centred on 510 eV (HSE06 and HISS) and 540 eV (DD-r²SCAN and r²SCAN). Each charge's start came from a search of many sites, shapes and spins in r²SCAN and HSE06, on an earlier build. HSE06 relaxed those starts. To find two states that a downhill path joins, one charge's structure is then given the other charge and relaxed. Each method relaxed both states at those spins, and followed each along the line through the minima, with closed shells kept unpolarised. Lower electronic states were searched for at both minima's structures, and not at the other points. The points take a looser SCF tolerance than the default, which moved a test's energy by under 0.2 meV. Where the carrier leaves its orbital on the defect, the difference of the two curves is extended as a straight line. Levels have Kumagai and Oba's correction (Phys. Rev. B 89, 195205), and count from that method's own band edges. The ions beyond the cell are added, as a second vibration that a point charge displaces, to the relaxation energies, Huang–Rhys factors, light, barriers and cross-sections. Cross-sections follow Alkauskas, Yan and Van de Walle (Phys. Rev. B 90, 075202), on each method's anharmonic curves. All take HSE06's electron–phonon coupling with the bands within 26 meV of the edge, uncorrected for the cell's charge, and a point charge's Sommerfeld factor at HSE06's harmonic mean mass. That analysis is by our own code. There is no spin–orbit coupling, dispersion term, vibrational entropy or narrowing of the gap by vibrations.", "lab_check": {"result": "This kind missed most of the marks that were set before it was compared with measurements. Only its levels passed. The figures are HSE06's, mostly for Si, Ge and GaN, and no gate oxide or silicon nitride was checked.", "levels": "Passed in HSE06 and DD-r²SCAN, and missed in the other two. 55 of 57 were found, and missed by 0.13 eV on average (10% of the gap), and by up to 0.67. DD-r²SCAN's missed by 0.13, HISS's by 0.18 and r²SCAN's by 0.28. Differences within a host missed by 0.14 eV, which is 90% of their mean size, though those over 0.2 eV had the right sign in 93% of pairs. The only three in oxides (Ga₂O₃ and ZnO) were all about 0.4 eV too shallow (34 to 71% of their depth). HSE06's gaps of GaN and AlN are 8% too narrow, and the other hybrids' 5 to 16% too wide. Oxides' gaps may be further off.", "relaxation_energies": "Missed. 20 were too large by 0.17 eV on average (53% of the measured mean), as an offset and not a factor, and the other hybrids' were larger still. In GaN about 0.07 eV of that comes from how the measured ones are defined. Changes within a host were good to 28%, and those over 0.1 eV had the right sign in 96% of pairs. Ten phonon energies were 37% too low, largely as they leave out the ions beyond the cell.", "light": "Missed. All 16 energies were too low, by 0.45 eV on average (17%; DD-r²SCAN's missed by 12% and HISS's by 11%) and by up to 1.3 in ZnO, though changes over 0.2 eV within a host all had the right sign. Ten widths in GaN were within 11% on average, but their order was unreliable.", "cross_sections": "Missed badly. 30 of 44 got a value. The 16 that release under three times their relaxation energy were off by a median factor of 10, and by up to 10⁵. The other 14 were off by a median factor of about 6,000, and by up to 10¹⁰ or more, nearly all too low, as were all 7 at attractive centres.", "barriers": "Missed. The cross-sections' own had a value for only 11, which missed by 0.02 eV on average, or as much as their size. Of the 16 classical barriers on the curves, 8 were under 0.1 eV, and the rest were 0.12 to 2.3 eV. So a high barrier or a small cross-section here doesn't show that the real capture is slow."}, "known_error": "A random sample, of 69 levels of 25 defects, was repeated in HSE06 in a cell about twice as large, at one k-point. In gaps over 2 eV the levels moved by 0.3% of the gap on average, the relaxation energies by 1.5% of their mean and the barriers by 5% of theirs. In narrower gaps those were 1.3%, 7% and 27%, the last mostly in a few cases. Cross-sections typically moved under twofold, but at worst by over 10⁵ (in Ge). By the later, fuller set of those repeats, about one in nine distances between the minima, and one in seven Huang–Rhys factors, moved by 10% or more. Searching 26 crossings in all coordinates changed their barriers by about 20% of their mean, and lowered 5 by over 0.1 eV. In a small cell, VASP's HSE06 repeated 172 sums of the two relaxation energies to 0.3% of their mean in the wider gaps, and to 0.5% in the narrower. In one more it ended in another electronic state, and was 55% higher. A barrier that rests on an extended curve is rough. Searching 61 defects again, with three times the random moves, found a lower state at 7 of their 183 stable charges (4%).", "definitions": "Q is the mass-weighted distance along the straight line from the higher charge's minimum (x = 0) to the lower's (x = 1). A charge's relaxation energy is its energy at the other's structure above its own minimum. Its phonon energy is from the cell's curvature along Q about that minimum, and its Huang–Rhys factor counts the phonons in its relaxation. A barrier on the curves is the least classical energy at which the two states meet, with the carrier at its band's edge. Tunnelling or a crossing off the line can make a real activation energy far lower, and a repulsive centre's field adds to it. Marcus's is (released − λ)²/4λ, for the mean relaxation energy λ, where the two are within twofold. A capture is inverted if it releases more than the final charge's relaxation energy. Light's energies are vertical ones, between the level and that band's edge. They're given where they lie in the gap and both charges keep the carrier on the defect, and don't show that it glows. A width is at half height, for a Gaussian. It takes one vibration along the line for all those in the cell, and so is narrower than they would give wherever soft and stiff ones both take part. A cross-section is for direct capture by many phonons alone, into one final structure, and is the coefficient over √(3kT/m), with the density-of-states mass. It leaves out capture through excited or hydrogen-like states, other vibrations, Auger capture and light, so a real one can be far larger. The carrier is taken to be in its band, though many oxides trap holes by themselves. A host's atom between the sites, with an empty site beside it, has sometimes just swung aside by about 1 Å, with its bonds whole. A small v is a vacancy.", "notes_with_values_in_HSE06_unless_they_name_another_method": ["In this host HSE06 traps a hole with no defect, about 0.11 eV from its band's edge. So a defect binds one only by as much as its level is deeper than that."], "band_gap_eV": {"HSE06": 5.72, "DD-r²SCAN": 6.58, "HISS": 6.58, "r²SCAN": 4.59}, "level_above_valence_band_eV": {"HSE06": 4.98, "DD-r²SCAN": 5.64, "HISS": 5.79, "r²SCAN": 4.3}, "distance_between_the_minima_u½Å": {"HSE06": 1.92, "DD-r²SCAN": 1.93, "HISS": 1.95, "r²SCAN": 1.83}, "longest_move_of_an_atom_Å": {"HSE06": 0.13, "DD-r²SCAN": 0.13, "HISS": 0.13, "r²SCAN": 0.12}, "part_of_each_relaxation_energy_from_ions_beyond_the_cell_eV": 0.28, "states": [{"charge": -1, "net_spin_μB": 1, "structure_in_HSE06": "One Si lies 0.61 Å from a 7-fold site of Hf, with 3 O at 1.67 to 1.69 Å. Those two atoms are 3.32 Å apart.", "relaxation_energy_eV": {"HSE06": 1.23, "DD-r²SCAN": 1.28, "HISS": 1.36, "r²SCAN": 1.09}, "phonon_energy_meV": {"HSE06": 48, "DD-r²SCAN": 49, "HISS": 50, "r²SCAN": 46}, "Huang_Rhys_factor": {"HSE06": 23.0, "DD-r²SCAN": 24.0, "HISS": 25.0, "r²SCAN": 21.0}}, {"charge": -2, "net_spin_μB": 0, "structure_in_HSE06": "One Zr lies on a 7-fold site of Hf, with 7 O at 2.08 to 2.25 Å. One Si lies 0.49 Å from a 7-fold site of Hf, with 3 O at 1.76 to 1.82 Å. Those two atoms are 3.34 Å apart.", "relaxation_energy_eV": {"HSE06": 1.01, "DD-r²SCAN": 1.06, "HISS": 1.16, "r²SCAN": 0.81}, "phonon_energy_meV": {"HSE06": 42, "DD-r²SCAN": 43, "HISS": 45, "r²SCAN": 39}, "Huang_Rhys_factor": {"HSE06": 21.0, "DD-r²SCAN": 21.0, "HISS": 23.0, "r²SCAN": 17.0}}], "electron_capture": {"reaction": "Si_Hf–Zr_Hf(-1) + e⁻ → Si_Hf–Zr_Hf(-2)", "centre": "repulsive", "energy_released_eV": {"HSE06": 0.74, "DD-r²SCAN": 0.94, "HISS": 0.79, "r²SCAN": 0.29}, "barrier_on_the_curves_eV": {"HSE06": 0.02, "DD-r²SCAN": 0.01, "HISS": 0.04}, "Marcus's_barrier_eV": {"HSE06": 0.03, "DD-r²SCAN": 0.01, "HISS": 0.04, "r²SCAN": 0.12}, "absorbed_light_that_frees_the_carrier_eV": {"HSE06": 1.98, "DD-r²SCAN": 2.22, "HISS": 2.15, "r²SCAN": 1.38}, "direct_multiphonon_cross_section_at_300_K_cm²": {"HSE06": 3.1e-16, "DD-r²SCAN": 5.7e-16, "HISS": 1.8e-16, "r²SCAN": 1.4e-17}, "its_range_among_the_hybrids_in_decades": 0.5, "in_HSE06": {"coupling_eV_per_u½Å": 0.085, "coupling_taken_at": "Si_Hf–Zr_Hf(-2)", "Sommerfeld_factor_at_300_K": 0.009, "coefficient_at_300_K_cm³_per_s": 2.9e-09, "cross_section_cm²": {"150 K": 7.9e-17, "450 K": 5.6e-16}, "its_activation_energy_near_300_K_eV": 0.04}}, "hole_capture": {"reaction": "Si_Hf–Zr_Hf(-2) + h⁺ → Si_Hf–Zr_Hf(-1)", "centre": "attractive", "energy_released_eV": {"HSE06": 4.98, "DD-r²SCAN": 5.64, "HISS": 5.79, "r²SCAN": 4.3}, "barrier_rests_on_an_extended_curve_in": "r²SCAN", "barrier_on_the_curves_eV": {"HSE06": "over 2.5", "DD-r²SCAN": "over 2.5", "HISS": "over 2.5"}, "Marcus's_barrier_eV": {"HSE06": "over 2.5", "DD-r²SCAN": "over 2.5", "HISS": "over 2.5", "r²SCAN": "over 2.5"}, "emitted_light_eV": {"HSE06": 3.74, "DD-r²SCAN": 4.36, "HISS": 4.43, "r²SCAN": 3.21}, "its_width_at_0_K_eV": {"HSE06": 0.62, "DD-r²SCAN": 0.63, "HISS": 0.65, "r²SCAN": 0.59}, "doubts_on_the_cross_section": "In HSE06 the capture releases over three times its relaxation energy, where one vibration gives far too little, and other routes usually take over. An attractive centre often captures much faster through its hydrogen-like states.", "direct_multiphonon_cross_section_at_300_K_cm²": {"HSE06": "under 1e-24", "DD-r²SCAN": "under 1e-24", "HISS": "under 1e-24", "r²SCAN": "under 1e-24"}, "in_HSE06": {"coupling_eV_per_u½Å": 0.0088, "coupling_taken_at": "Si_Hf–Zr_Hf(-1)", "Sommerfeld_factor_at_300_K": 30.0}}, "agreement_between_methods": {"the_level_lies": {"in the gap's upper half": "HSE06, DD-r²SCAN, HISS and r²SCAN"}, "the_lower_barrier_on_the_curves_is": {"the electron's": "HSE06, DD-r²SCAN, HISS and r²SCAN"}, "the_electron's_capture_is": {"not inverted": "HSE06, DD-r²SCAN, HISS and r²SCAN"}, "the_hole's_capture_is": {"inverted": "HSE06, DD-r²SCAN, HISS and r²SCAN"}, "range_of_λ_among_the_hybrids_as_percent_of_its_mean": 12}, "atoms_in_HSE06": {"orbital_that_takes_the_carrier": "By Löwdin's projections at x = 0.5 and one k-point, which can make like atoms differ, it has 62% on Si1 (mostly s), and 2% on the half of the atoms that is furthest from the defect.", "bonds_and_near_distances_that_change_most_Å_from_-1_to_-2": ["O3–Si1 1.693 → 1.824", "O2–Si1 1.668 → 1.772", "O1–Si1 1.666 → 1.761", "O2–Hf1 2.183 → 2.108", "O1–Hf2 2.113 → 2.046", "O3–Zr1 2.137 → 2.079"], "columns": "atom | place at x = 0, in Å from the defect's middle | move to x = 1, in Å | moments at x = 0 and 1, in μB | Bader charges likewise", "nearest_atoms": ["Zr1 | 0.53 1.00 -1.21 | -0.02 -0.03 0.01 | 0.01 0.00 | 2.73 2.71", "Si1 | -0.53 -1.00 1.21 | 0.10 -0.04 0.08 | 0.56 0.00 | 2.51 1.84", "O1 | -1.15 0.27 2.08 | -0.04 0.05 0.02 | 0.06 0.00 | -1.55 -1.51", "O2 | -1.74 -2.14 1.14 | -0.10 0.05 0.00 | 0.06 0.00 | -1.53 -1.51", "O3 | -0.76 -0.48 -0.38 | -0.02 0.04 -0.02 | 0.05 0.00 | -1.53 -1.49", "O4 | -1.24 2.08 -1.50 | 0.00 0.03 -0.02 | 0.00 0.00 | -1.36 -1.36", "O5 | 1.73 0.06 0.28 | 0.10 0.05 -0.06 | 0.03 0.00 | -1.37 -1.37", "O6 | 1.09 2.52 0.19 | -0.03 0.01 0.00 | 0.00 0.00 | -1.40 -1.40", "O7 | -0.30 0.27 -3.05 | 0.00 0.01 -0.02 | 0.00 0.00 | -1.36 -1.36", "O8 | 2.05 -0.14 -2.26 | 0.00 -0.01 -0.03 | 0.00 0.00 | -1.40 -1.40", "O9 | 1.56 2.54 -2.42 | 0.00 0.00 0.00 | 0.00 0.00 | -1.41 -1.41", "O10 | 1.22 -2.81 0.13 | 0.08 -0.06 -0.04 | 0.03 0.00 | -1.36 -1.36", "O11 | 0.75 -2.73 2.93 | 0.07 -0.07 0.08 | 0.04 0.00 | -1.36 -1.35", "Hf1 | -2.50 -1.62 -0.84 | 0.03 0.02 0.03 | 0.01 0.00 | 2.75 2.75", "Hf2 | -2.89 1.45 1.82 | 0.01 0.00 0.00 | 0.01 0.00 | 2.76 2.75"]}, "curves_in_HSE06": {"columns": "x | Q in u½Å | the cell's energy in eV above its own minimum, of Si_Hf–Zr_Hf(-1) | of Si_Hf–Zr_Hf(-2). Brackets mark a point that the curve leaves out, as one charge's electrons are changing their state there or before it, and a dash one that wasn't obtained.", "points": ["-1.62 | -3.12 | 2.530 | –", "-1.17 | -2.25 | 1.385 | (2.717)", "-0.77 | -1.47 | 0.600 | (1.958)", "-0.38 | -0.72 | 0.144 | 1.288", "0.00 | 0.00 | 0.000 | 0.728", "0.25 | 0.48 | 0.062 | 0.424", "0.50 | 0.96 | 0.244 | 0.194", "0.75 | 1.44 | 0.542 | 0.049", "1.00 | 1.92 | 0.948 | 0.000", "1.42 | 2.73 | 1.862 | 0.143", "1.87 | 3.59 | 3.091 | 0.596", "2.33 | 4.48 | 4.633 | 1.390", "2.84 | 5.46 | 6.523 | 2.584"]}, "host_crystal": {"primitive_cell_Å": ["5.1136 0.0000 -0.0068", "0.0000 5.1816 0.0000", "-0.8647 0.0000 5.2237"], "supercell_matrix": [[-1, 2, -1], [1, 2, 1], [2, -1, -1]], "nearest_image_Å": 12.4, "means_over_directions_in_r²SCAN": {"optical_permittivity": 4.55, "static_permittivity": 17.6, "mean_longitudinal_optical_phonon_meV": 83}, "masses_of_one_band_and_valley_in_HSE06": {"electron": {"density_of_states": 1.6, "harmonic_mean": 1.3}, "hole": {"density_of_states": 3.1, "harmonic_mean": 2.7}}}, "run_times": ["HSE06 relaxation and search for lower electronic states in our DFT code, 3 runs (144 atoms): 29 to 33 s each on one H100.", "HSE06 in our DFT code: both charges' relaxations, the points of both curves, and the searches for lower electronic states (144 atoms): 248 s on one H100.", "HSE06 relaxation of the perfect supercell, and band edges in the primitive cell, in our DFT code (144 atoms): 19 s on one H200.", "HSE06 electron–phonon couplings with the band edges in our DFT code (144 atoms): 161 s on one H100.", "DD-r²SCAN in our DFT code: both charges' relaxations, the points of both curves, and the searches for lower electronic states (144 atoms): 316 s on one H100.", "DD-r²SCAN relaxation of the perfect supercell, and band edges in the primitive cell, in our DFT code (144 atoms): 17 s on one H200.", "HISS in our DFT code: both charges' relaxations, the points of both curves, and the searches for lower electronic states (144 atoms): 305 s on one H100.", "HISS relaxation of the perfect supercell, and band edges in the primitive cell, in our DFT code (144 atoms): 49 s on one H200.", "r²SCAN in our DFT code: both charges' relaxations, the points of both curves, and the searches for lower electronic states (144 atoms): 1,840 s on 32 vCPUs (AMD EPYC 9755).", "r²SCAN relaxation of the perfect supercell, and band edges in the primitive cell, in our DFT code (144 atoms): 20 s on 32 vCPUs (AMD EPYC)."]}